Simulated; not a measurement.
{"formula": "Sb", "space_group": "Pm-3m", "property": "relaxed structure and formation energy", "method": {"name": "r²SCAN+rVV10", "program": "dft", "known_error": "On elements in our tests, it missed measured volumes by 1.5% on average. Its competing phases and elements may have used any of our builds. Put on one zero, their energies agreed within 0.13 meV per atom in nine of ten, but about one magnetic run in fifty ended in another state."}, "notes": ["The values with spin–orbit coupling rest on a further run, with no atom moved. All the others leave it out.", "The hull is built from a list of measured and predicted phases of these elements, in the same method. Most of those were relaxed by a learned potential and then loosely by DFT, which in a few left the potential's cell as it was.", "The states at the Fermi level are averaged over about 0.1 eV.", "The formation energy is relative to rhombohedral Sb.", "A real form can lie above another if it is made at high pressure or temperature. DFT can also misrank two forms, as r²SCAN puts rutile above anatase, and hcp Co above bcc."], "structure": {"cell": {"a": 3.072}, "sites": [["Sb", "1a", 0, 0, 0]], "relaxed_in": "r²SCAN+rVV10", "before_relaxation": {"source": "a calculated one from the Materials Project", "space_group": "P2_1/m", "cell": {"a": 3.165, "b": 4.344, "c": 4.408, "beta": 91.66}, "sites": [["Sb", "2e", 0.0434, 0.25, 0.2365]]}}, "values": {"formation_energy_eV_per_atom": 0.046, "energy_above_hull_meV_per_atom": 46, "cohesive_energy_eV_per_atom": 2.75, "band_gap_eV": 0.0, "states_at_fermi_level_per_eV_per_atom": 0.46, "unenhanced_sommerfeld_coefficient_mJ_per_K2_per_mol_of_atoms": 1.09, "density_g_per_cm3": 6.97, "volume_Å3_per_atom": 29.0, "magnetic_order": "none", "formation_energy_with_spin_orbit_eV_per_atom": 0.046, "band_gap_with_spin_orbit_eV": 0.0, "states_at_fermi_level_with_spin_orbit_per_eV_per_atom": 0.46, "dimensions_of_bonding": 3, "is_polar": false, "nearest_neighbours_Å": {"Sb–Sb": 3.07}, "neighbours": {"Sb": "6 Sb at 3.07 Å [octahedron]"}}, "measured": ["Measured at 299 K, in space group R-3m: a = 4.308 Å and c = 11.274 Å (Schiferl and Barrett, Journal of Applied Crystallography, 1969; COD 9009655). The relaxed volume is 4.0% smaller. The relaxed crystal is more symmetric than the measured one: its cell's shape differs by strains of up to 4.4%, and its atoms are displaced by up to 0.19 Å. The measured crystal has twice as many atoms in its primitive cell.", "The measured topological class is that of a strong topological insulator, by spin-resolved photoemission, on a single crystal, for the crystal whose published structure has space group R-3m (Hsieh et al., arXiv:0902.2617, 2009).", "The measured bulk modulus is 39.7 GPa, at 298 K, by x-ray diffraction under pressure, for the crystal whose published structure has space group R-3m (quoted by Wang et al., arXiv:cond-mat/0608676, 2006).", "The measured Debye temperature is 210 K, from the low-temperature heat capacity, for the crystal whose published structure has space group R-3m (quoted by Singh et al., arXiv:1712.00293, 2017).", "The measured melting point is 904 K, for the crystal whose published structure has space group R-3m (quoted by Kane et al., Journal of The Electrochemical Society, 2015).", "The measured heat capacity is 25.2 J/(K·mol of atoms), at 298.15 K, for the crystal whose published structure has space group R-3m (quoted by the CRC Handbook of Chemistry and Physics, 2000).", "The measured standard entropy is 45.7 J/(K·mol of atoms), at 298.15 K, for the crystal whose published structure has space group R-3m (quoted by the CRC Handbook of Chemistry and Physics, 2000).", "The measured linear thermal expansion is 10.9 × 10⁻⁶/K, at 293 K, from the expansions along both axes, on single crystals, for the crystal whose published structure has space group R-3m (assessed by Corruccini and Gniewek, NBS Monograph 29, 1961).", "The measured Grüneisen parameter is about 1, at room temperature, from the thermal expansion, on single crystals, for the crystal whose published structure has space group R-3m (White, Journal of Physics C: Solid State Physics, 1972).", "The measured highest Raman-active phonon that isn't an LO mode is 150 cm⁻¹, at room temperature, by Raman spectroscopy, on crystalline antimony of 99.999% purity, for the crystal whose published structure has space group R-3m (Wang et al., arXiv:cond-mat/0608676, 2006).", "The measured resistivity is 39 μΩ cm, at 273 K, for the crystal whose published structure has space group R-3m (quoted by Wikipedia).", "The measured work function is 4.6 eV, from the energies of photoelectrons, on a crystalline evaporated film, for the crystal whose published structure has space group R-3m (Apker et al., Physical Review, 1949).", "The measured quadrupole coupling of its Sb atoms is 71.613 MHz, for ¹²¹Sb, at 298 K, by nuclear quadrupole resonance, on a polycrystal, for the crystal whose published structure has space group R-3m (quoted by Vianden, in a table of electric field gradients in metals).", "The measured highest quadrupole resonance of its Sb atoms is 21.51 MHz, for ¹²¹Sb, at room temperature, by pulsed nuclear quadrupole resonance, on a powder, for the crystal whose published structure has space group R-3m (Hill et al., Zeitschrift für Naturforschung A, 1998).", "The measured isomer shift of its Sb atoms is −3.02 ± 0.1 mm/s, against InSb at liquid-nitrogen temperature, by Mössbauer spectroscopy, for the crystal whose published structure has space group R-3m (Della Valle, thesis, 1971).", "Measured on Sb (R-3m): Sommerfeld coefficient 0.112 mJ/(K²·mol of atoms) (low-temperature calorimetry).", "Measured on Sb (R-3m): Sommerfeld coefficient 0.11 mJ/(K²·mol of atoms) (low-temperature heat capacity).", "Measured on Sb (amorphous): band gap 0.1 eV.", "Measured on Sb (R-3m): cohesive energy 60.8 kcal/mol, or 2.64 eV per atom.", "Measured on Sb (R-3m): cohesive energy 63 kcal/mol, or 2.73 eV per atom (atomisation enthalpy at 300 K).", "Measured on Sb (R-3m): cohesive energy 264 kJ/mol, or 2.74 eV per atom (0 K).", "Measured on Sb (R-3m): density 6.69 g/cm³ (300 K).", "Measured on Sb (trigonal, R-3m): density 6.62 g/cm³ (293 K).", "Measured on Sb (alpha (grey), rhombohedral, R-3m): density 6.68 g/cm³ (298 K).", "Measured on Sb (amorphous, IV, explosive): formation enthalpy 2.54 kcal/mol, or 0.11 eV/atom (298 K, relative to crystalline Sb III).", "Measured on Sb (amorphous, IV, explosive): formation enthalpy 2.54 kcal/mol (298 K, relative to crystalline Sb III).", "Measured: volume 31.55 Å³/atom (diffraction)."], "notes_on_the_results": {"notes": ["DFT reaches this structure both by itself and after a learned potential has taken the relaxation's first steps. No distortion of lower symmetry was looked for, except any that an order of spins or orbitals brings, so the crystal may be unstable against one.", "The crystal's relaxation began in space group P2_1/m with 2 atoms in the primitive cell, and ended within 0.03 Å of the higher symmetry of space group Pm-3m.", "Another structure of this formula, a measured one (COD 9009655) in space group R-3m, whose strongest bonds, judged by their lengths, form layers, lies 45 meV per atom below the crystal. That structure has a formation energy of 0.001 eV per atom and 31.2 Å³ per atom, and is listed with 2 atoms in its primitive cell. On its own mesh of k-points, that structure's gap is zero in r²SCAN+rVV10.", "The relaxed crystal is itself among the listed phases, one from the Materials Project, and the Materials Project or the COD lists a sample in its space group.", "No moments survive from a start with parallel spins."]}, "run_times": {"relaxation_and_ground_state": ["The learned potential PET-MAD, first guess at the structure, which DFT may not use (2 atoms): 15 s on 4 vCPUs (AMD EPYC).", "r²SCAN+rVV10 single point, 3 runs (spin-polarised): from 5 s (1 atom, 500 k-points) to 6 s (2 atoms, 144 k-points) on 4 vCPUs (AMD EPYC), summing to 17 s.", "r²SCAN+rVV10 relaxation, 2 runs (2 atoms): 10 s (3,630 k-points, 5 steps) and 12 s (1,408 k-points, 10 steps) on 16 vCPUs (AMD EPYC).", "r²SCAN+rVV10 relaxation, 4 runs: from 7 s (1 atom, 3,456 k-points, 2 steps) to 13 s (2 atoms, 560 k-points, 6 steps) on 4 vCPUs (AMD EPYC), summing to 41 s.", "r²SCAN+rVV10 single point with band energies (1 atom, 1,458 k-points, bands at 248 k-points): 6 s on 4 vCPUs (AMD EPYC).", "r²SCAN+rVV10 single point with density of states (1 atom, 4,394 k-points): 8 s on 4 vCPUs (AMD EPYC).", "r²SCAN+rVV10+SOC single point with density of states (1 atom, 4,394 k-points): 11 s on 4 vCPUs (AMD EPYC).", "Together these used 12 vCPU-minutes."]}}